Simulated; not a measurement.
{"material": "amorphous La₀.₈Zr₀.₂O₁.₆ on monolayer MoTe₂", "family": "amorphous insulators on monolayer channels", "design": {"channel": "MoTe2", "host": "La", "guest": "Zr", "share": 0.2, "nitrogen": 0}, "what": "one cell of amorphous La₀.₈Zr₀.₂O₁.₆", "formula": "La28Zr7O56", "method": "Quenched from the melt with the learned potential PET-MAD, which also gave the vibrations, and relaxed with its cell in r²SCAN (our DFT code). The gap with vibrations is from one snapshot, so its difference from the gap at rest is noisy. A gap is at Γ. It passes over one filled level for every 20 anions, and up to as many empty ones that are spread over fewer than ten atoms. The optical permittivity is from r²SCAN in VASP.", "check_against_measurements": {"summary": "This method failed its check, against 20 barriers for holes by photoemission on MoS₂ and WS₂ of one or more layers. A change of insulator was 1.31 eV off (root mean square), where 0.5 was allowed and predicting no change gives 1.28. The values were 1.0 eV off, and the worst, one each of TiO₂ and ZnO, 2.5 eV. Three changes of channel on silica were 0.95 eV off, against 0.57. Six conduction edges by internal photoemission were from 0.4 eV too low to 1.4 eV too high. These figures are from before hydrogen was tethered to the anions in the melt. The channel's gap, which the barrier for electrons subtracts, is unchecked, as are the density, the permittivity and the bonds.", "properties": {}}, "caveats": ["By our own rule, a cell is partly crystallised if its cations' strongest Bragg peak is over half a perfect crystal's. Glassy ones have 0.15 to 0.4 of it, and some lie between.", "The hybrid's gaps of these glasses can miss those of real films by about 2 eV either way. Silica's is 9.9 eV against a measured 8.9 (Afanas'ev and Stesmans, 2000)."], "quench_ps": 13.8, "partly_crystallised": true, "density_g_cm3": 6.125, "optical_permittivity_zz": 4.32, "gap_ev": {"r2scan": 4.276, "hse06": 5.312, "dielectric_dependent_pbe0": 5.893, "dielectric_dependent_pbe0_with_vibrations": 5.487}, "cations": {"La": {"anions_around": 6.607, "median_bond_angstrom": 2.48}, "Zr": {"anions_around": 5.714, "median_bond_angstrom": 2.093}}, "largest_force_left_ev_angstrom": 0.016, "structure_from_learned_potential": {"lattice_angstrom": [[11.297, 0.0, 0.0], [0.0, 11.297, 0.0], [0.0, 0.0, 11.297]], "sites_fractional": [["La", 0.8357, 0.6112, 0.1703], ["La", 0.3684, 0.8353, 0.9239], ["O", 0.1808, 0.655, 0.2585], ["O", 0.2319, 0.202, 0.3303], ["La", 0.0549, 0.8677, 0.9626], ["O", 0.383, 0.6776, 0.0641], ["Zr", 0.6295, 0.3998, 0.6658], ["O", 0.7365, 0.1395, 0.092], ["La", 0.3708, 0.7792, 0.2411], ["Zr", 0.8702, 0.5445, 0.4842], ["O", 0.9576, 0.2174, 0.8198], ["O", 0.373, 0.9328, 0.7304], ["La", 0.7784, 0.2059, 0.4956], ["Zr", 0.2612, 0.0709, 0.7692], ["O", 0.0055, 0.8624, 0.515], ["O", 0.0287, 0.0305, 0.3006], ["O", 0.5178, 0.2195, 0.2325], ["La", 0.7349, 0.869, 0.982], ["O", 0.9774, 0.6703, 0.023], ["O", 0.6783, 0.2359, 0.7177], ["Zr", 0.3951, 0.3026, 0.884], ["O", 0.2289, 0.2524, 0.8192], ["O", 0.9545, 0.8135, 0.7884], ["O", 0.4764, 0.6766, 0.8266], ["O", 0.0234, 0.4486, 0.4412], ["O", 0.9727, 0.1759, 0.5539], ["O", 0.5947, 0.3481, 0.4937], ["O", 0.3219, 0.2159, 0.0505], ["O", 0.7855, 0.4399, 0.0515], ["O", 0.4332, 0.1293, 0.8393], ["La", 0.7494, 0.8452, 0.4693], ["La", 0.3953, 0.841, 0.5406], ["Zr", 0.0738, 0.779, 0.655], ["La", 0.1313, 0.0456, 0.4828], ["O", 0.7519, 0.0202, 0.3347], ["La", 0.5385, 0.0421, 0.3395], ["O", 0.5364, 0.4822, 0.1983], ["O", 0.8219, 0.4041, 0.595], ["O", 0.7334, 0.7302, 0.8389], ["Zr", 0.6204, 0.6779, 0.7123], ["O", 0.6762, 0.6996, 0.0966], ["La", 0.9, 0.5951, 0.8318], ["La", 0.5182, 0.1071, 0.0424], ["O", 0.4549, 0.3613, 0.7255], ["O", 0.5557, 0.3142, 0.9779], ["O", 0.0566, 0.4591, 0.8494], ["O", 0.2094, 0.0107, 0.9326], ["O", 0.7301, 0.6434, 0.5565], ["La", 0.2132, 0.5632, 0.4438], ["La", 0.0522, 0.8175, 0.2962], ["O", 0.1818, 0.8529, 0.123], ["O", 0.5516, 0.931, 0.936], ["O", 0.8539, 0.2366, 0.3015], ["O", 0.5915, 0.8333, 0.631], ["O", 0.4156, 0.9789, 0.1688], ["O", 0.2319, 0.1636, 0.6112], ["O", 0.7677, 0.4887, 0.3403], ["La", 0.7709, 0.2523, 0.907], ["O", 0.986, 0.6189, 0.6277], ["O", 0.6909, 0.506, 0.7965], ["La", 0.5828, 0.0298, 0.7212], ["La", 0.5565, 0.5583, 0.0008], ["Zr", 0.8735, 0.0721, 0.2028], ["La", 0.1811, 0.5962, 0.0503], ["O", 0.0122, 0.1692, 0.1134], ["O", 0.2539, 0.905, 0.38], ["O", 0.9023, 0.9089, 0.1225], ["O", 0.764, 0.0415, 0.8542], ["O", 0.3896, 0.6717, 0.4154], ["La", 0.5526, 0.5456, 0.4072], ["O", 0.5149, 0.5563, 0.6195], ["La", 0.3788, 0.2807, 0.5306], ["O", 0.1932, 0.7218, 0.8668], ["La", 0.2183, 0.059, 0.1646], ["O", 0.4827, 0.0779, 0.5288], ["O", 0.8906, 0.6966, 0.3618], ["O", 0.1268, 0.9618, 0.6956], ["O", 0.3655, 0.4301, 0.3897], ["La", 0.3634, 0.3597, 0.1972], ["La", 0.6909, 0.3342, 0.2026], ["La", 0.0505, 0.3003, 0.297], ["La", 0.1004, 0.2916, 0.9692], ["O", 0.2341, 0.7082, 0.6073], ["La", 0.3168, 0.5593, 0.7468], ["O", 0.3342, 0.4633, 0.9448], ["O", 0.234, 0.4307, 0.6073], ["O", 0.5562, 0.8429, 0.3787], ["O", 0.1468, 0.4065, 0.1469], ["La", 0.0558, 0.3423, 0.6605], ["O", 0.7616, 0.018, 0.5898], ["La", 0.9175, 0.0337, 0.7196]]}, "structure_after_r2scan": {"lattice_angstrom": [[11.084, 0.195, 0.205], [0.195, 11.666, -0.067], [0.205, -0.067, 11.379]], "sites_fractional": [["La", 0.8379, 0.5829, 0.1608], ["La", 0.3715, 0.8378, 0.934], ["O", 0.1743, 0.6697, 0.2726], ["O", 0.211, 0.2044, 0.3086], ["La", 0.058, 0.8539, 0.9561], ["O", 0.3899, 0.6812, 0.0775], ["Zr", 0.6622, 0.3939, 0.6749], ["O", 0.7298, 0.1394, 0.1003], ["La", 0.3611, 0.7893, 0.2472], ["Zr", 0.8692, 0.5468, 0.4747], ["O", 0.9685, 0.2161, 0.8233], ["O", 0.3801, 0.9379, 0.7326], ["La", 0.7572, 0.1695, 0.4927], ["Zr", 0.2645, 0.073, 0.7629], ["O", 0.0164, 0.8674, 0.4819], ["O", 0.0308, 0.0209, 0.2834], ["O", 0.5082, 0.2076, 0.2414], ["La", 0.7387, 0.8524, 0.9726], ["O", 0.9912, 0.6857, 0.0682], ["O", 0.7103, 0.2381, 0.718], ["Zr", 0.3999, 0.3032, 0.8854], ["O", 0.2333, 0.2557, 0.8185], ["O", 0.9646, 0.8198, 0.7783], ["O", 0.4737, 0.6785, 0.8415], ["O", 0.0264, 0.4463, 0.4433], ["O", 0.9663, 0.1718, 0.5538], ["O", 0.6091, 0.3639, 0.5109], ["O", 0.32, 0.2192, 0.0466], ["O", 0.8039, 0.4052, 0.063], ["O", 0.4378, 0.1348, 0.8311], ["La", 0.7419, 0.8401, 0.4678], ["La", 0.3971, 0.8167, 0.5525], ["Zr", 0.0671, 0.796, 0.6291], ["La", 0.1353, 0.0522, 0.4672], ["O", 0.748, 0.0107, 0.3363], ["La", 0.5027, 0.0328, 0.35], ["O", 0.532, 0.4729, 0.2036], ["O", 0.8468, 0.4359, 0.6292], ["O", 0.7416, 0.7372, 0.8131], ["Zr", 0.6082, 0.6758, 0.713], ["O", 0.6896, 0.6775, 0.0721], ["La", 0.8929, 0.59, 0.7821], ["La", 0.52, 0.1044, 0.0438], ["O", 0.4719, 0.3767, 0.735], ["O", 0.5568, 0.3074, 0.9807], ["O", 0.043, 0.4616, 0.8364], ["O", 0.1995, 0.0085, 0.9194], ["O", 0.7133, 0.6238, 0.5546], ["La", 0.2081, 0.5619, 0.4515], ["La", 0.0222, 0.813, 0.2691], ["O", 0.1857, 0.859, 0.1222], ["O", 0.5548, 0.9286, 0.9355], ["O", 0.8419, 0.2219, 0.3084], ["O", 0.5921, 0.8306, 0.6332], ["O", 0.4083, 0.9794, 0.1567], ["O", 0.2412, 0.1642, 0.6045], ["O", 0.7812, 0.4736, 0.3378], ["La", 0.7803, 0.2424, 0.9238], ["O", 0.9784, 0.6444, 0.5947], ["O", 0.6773, 0.5186, 0.8004], ["La", 0.591, 0.0192, 0.7274], ["La", 0.5462, 0.5503, 0.0047], ["Zr", 0.8685, 0.0708, 0.2009], ["La", 0.1903, 0.6005, 0.0705], ["O", 0.002, 0.1781, 0.1077], ["O", 0.3101, 0.9393, 0.406], ["O", 0.8968, 0.9198, 0.1053], ["O", 0.7657, 0.0402, 0.862], ["O", 0.3817, 0.669, 0.4036], ["La", 0.5457, 0.5442, 0.413], ["O", 0.4732, 0.6031, 0.616], ["La", 0.3943, 0.2941, 0.5569], ["O", 0.2041, 0.7133, 0.8905], ["La", 0.2007, 0.0645, 0.1423], ["O", 0.5366, 0.1137, 0.5319], ["O", 0.8725, 0.6879, 0.3549], ["O", 0.1338, 0.9651, 0.672], ["O", 0.3671, 0.4227, 0.402], ["La", 0.3527, 0.345, 0.2095], ["La", 0.6819, 0.3241, 0.2126], ["La", 0.0278, 0.3078, 0.2921], ["La", 0.0955, 0.3099, 0.9673], ["O", 0.2246, 0.7066, 0.6132], ["La", 0.3081, 0.5647, 0.7569], ["O", 0.332, 0.4603, 0.9521], ["O", 0.2324, 0.4362, 0.6179], ["O", 0.5554, 0.8385, 0.3841], ["O", 0.133, 0.4158, 0.1506], ["La", 0.0566, 0.3321, 0.6577], ["O", 0.7734, 0.9991, 0.5974], ["La", 0.9237, 0.0438, 0.7229]]}, "run_times": ["r²SCAN and HSE06 on the channel in our DFT code, 2 runs (3 to 12 atoms): 17 to 235 s each on 16 vCPUs (AMD EPYC, Intel Xeon).", "melt, quench and vibrations of the glass with PET-MAD, 6 runs (91 atoms): 1,679 to 1,784 s each on 4 vCPUs (AMD EPYC).", "r²SCAN relaxation of the glass in our DFT code, 6 runs (91 atoms): 136 to 759 s each on 16 vCPUs (AMD EPYC, Intel Xeon).", "levels of the glass in our DFT code, once with HSE06 and twice with dielectric-dependent PBE0, 6 runs (91 atoms): 269 to 463 s each on 16 vCPUs (AMD EPYC, Intel Xeon).", "melt and quench of the film with PET-MAD, 16 runs (142 atoms): 1,518 to 3,290 s each on 4 vCPUs (AMD EPYC).", "relaxation of the sheet on the film with PET-MAD and D3, 16 runs (178 atoms): 499 to 739 s each on 4 vCPUs (AMD EPYC).", "r²SCAN+rVV10 relaxation of the stack in our DFT code, 16 runs (178 atoms): 115 to 653 s each on 16 vCPUs (AMD EPYC, Intel Xeon)."]}